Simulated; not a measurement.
{"formula": "Ra2HoCu2CoO7", "space_group": "Pmmm", "property": "magnetic ground state among collinear orders", "method": {"name": "r²SCAN+U (U = 2.3 eV on Co)", "program": "our DFT code", "known_error": "On oxides and halides with a U in our tests, it told rightly whether a magnet has a net moment or is an antiferromagnet in 158 of 184, missed measured ordered moments by 0.3 μB on average, and gave an order to 10 of 11 that really have none."}, "notes": ["The moments are spins alone, and a site's is that within a sphere whose radius is about 0.4 of its atom's shortest bond.", "A label such as O4 counts that element's sites, in the structure's order.", "Nearly all the compounds of Ra from which the hull is built are copies of like elements' compounds, so a missing competing phase is likelier than usual.", "Ho is calculated as trivalent, with its 4f electrons held in the core, so their moment and levels are left out. Its PAW file is pslibrary's, regenerated with an added f projector that was set by agreement with VASP.", "r²SCAN binds monovalent Cu in oxides too weakly against divalent Cu and the metal, by about 0.1 eV for each Cu atom in our test against measurement. So it makes Cu₂O unstable against CuO and Cu, though the real one is stable."], "caution": "Some of these results are doubtful; see the notes after them.", "values": {"magnetic_order_without_4f_moments": "antiferromagnetic", "kind_of_order_is_decided_in_this_method": true, "net_moment_without_4f_moments_μB_per_formula_unit": 0.0, "site_moments_without_4f_moments_μB": {"Cu": [0.49, -0.49], "Co": [1.69, -1.69], "O4": [0.07, -0.07]}, "list_of_orders": [{"order": "the ground state's order (spins opposed in all of the Co–Co pairs at 3.85 Å, all at 3.89 Å and all at 12.11 Å)", "energy_meV_per_magnetic_atom": -65}, {"order": "spins opposed in all of the Co–Co pairs at 3.85 Å, all at 3.89 Å and none at 12.11 Å", "energy_meV_per_magnetic_atom": -51}, {"order": "parallel spins (0.2 μB on only half of the Cu)", "energy_meV_per_magnetic_atom": -5.3}, {"order": "spins opposed in none of the Co–Co pairs at 3.85 Å, none at 3.89 Å and all at 12.11 Å (0.2 μB on Cu)", "energy_meV_per_magnetic_atom": -4.9}, {"order": "parallel spins (0.1 μB on Cu)", "energy_meV_per_magnetic_atom": 0}]}, "structure": {"cell": {"a": 3.87, "b": 3.872, "c": 12.103}, "sites": [["Ra", "2q", 0, 0, 0.3113], ["Ho", "1a", 0, 0, 0], ["Cu", "2t", 0.5, 0.5, 0.1277], ["Co", "1h", 0.5, 0.5, 0.5], ["O", "1d", 0.5, 0, 0.5], ["O", "2r", 0, 0.5, 0.1163], ["O", "2s", 0.5, 0, 0.1156], ["O", "2t", 0.5, 0.5, 0.3516]], "relaxed_in": "r²SCAN+U (U = 2.3 eV on Co)", "starting_structure": "a guess, made by putting other elements into another crystal's structure, with its cell estimated from like compounds, by learned potentials and a fit to DFT's volumes"}, "ground_state": {"method": "r²SCAN+U", "program": "our DFT code", "energy_above_hull_meV_per_atom": 32}, "notes_on_the_results": {"notes": ["By their coarse meshes of k-points, the list's energies can be several meV off.", "Spins are opposed in all of the Co–Co pairs at 3.87 Å and in none at 5.47 Å. The spins form alternating (111) layers, 2.7 Å apart. The pairs that O bridges at over 140° are Cu–O–Cu at 3.87 Å (171 to 172°), all opposed; and Co–O–Co at 3.87 Å (180°), all opposed.", "This is the lowest state found from 18 collinear starts. The list's distances and energies, per Co, are from rougher runs with fewer k-points, on the structure relaxed from parallel spins. With the two compared states relaxed and with the full k-points, this state lies 89 meV per Co below the state that is the list's zero. The list leaves out further states, from −57 up.", "The electrons with a U may settle in several states, and this is the lowest that a search found in this cell. The orbitals with a U have less symmetry than the starting structure, and the atoms were free to follow. A run that starts from free atoms' orbitals, with high parallel spins, ends instead in a metal. Before DFT's relaxation, which may have begun from a structure that a learned potential had relaxed, that lies 7 meV per atom above the lowest state that a search of the orbitals finds.", "Its bands and formation energy have no values with spin–orbit coupling, since VASP, which has to add it for this crystal, doesn't find our DFT code's moments in r²SCAN+U.", "The crystal has moments on Cu, which has no U, and in our tests on such compounds the gap in r²SCAN+U was typically a third of HSE06's."]}}